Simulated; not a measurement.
{"material": "amorphous SiO₂/largely crystalline HfO₂ with an oxide layer of 50% Al and 50% Mg, at 3.6×10¹⁴ cations/cm²", "family": "thinner and thicker dipole layers between amorphous silica and largely crystalline hafnia", "design": {"dopant": "Mg", "codopant": "Al", "share": 50, "cations": 4}, "added_cations_1e14_per_cm2": {"Al": 1.81, "Mg": 1.81}, "method": "Learned potentials made this structure. NEP89 quenched the two films, and PET-MAD relaxed them, and then, with every mass set to 25 u, melted the middle of the stack at 5000 K, held it at 3200 K for 4.5 ps, cooled it to 1400 K in 9 ps and then to 100 K, and relaxed it. r²SCAN at 500 eV (PAW, Γ point, dipole correction) then relaxed it for up to 12 steps, towards 0.12 eV/Å. Atoms tagged 0 stayed where the potentials put them, and those tagged 2 moved as one body. The undoped stacks' and crystalline oxides' values were calculated beforehand in the DFT code, with the same PAW files. A threshold shift is the vacuum step of a blank, which is the same stack with a layer of HfO₂, less this stack's. The blank's layer has as many cations as this one. What HSE06 adds to the blank is taken from a blank with eight. No cell was tested for whether bonds still join the silica to the hafnia.", "check_against_measurements": "At this dose the method failed its check. With La, Al and Y, mean shifts from the blank were 0.165 V off, where predicting no shift gives 0.166, though the three came out in the measured order. From the stack with no layer, which wasn't the check's zero, they were 0.05 V off. The measured values were interpolated or scaled from other doses, and the other elements and quantities are unchecked at this one. Measured with Al alone, in other stacks: +40 mV for each 10¹⁴/cm² (Suarez-Segovia et al., IEEE Electron Device Letters), and +0.12 V for 0.56 nm of its oxide (Zheng et al., IEEE Transactions on Electron Devices, 2022). Measured with Mg alone, in other stacks: −0.2 V (Ritzenthaler et al., ICICDT 2015) and −0.5 V (Sato et al., VLSI Symposium 2008), both at unknown doses.", "limits": "There is no silicon channel, gate metal or fixed charge, and the layer was put at the interface by hand. The potentials have no explicit long-range electrostatics. PET-MAD's energies favour large dipoles more than r²SCAN's do, so it probably exaggerates differences between layers. The slab's free faces can set its gap. The melt's height is fixed by an assumed volume for each oxide, which the added thickness mostly repeats.", "note": "This is one small glass. Its step scatters from glass to glass by 0.6 to 1.2 V, depending on the layer, so only the mean of many is a prediction. A state's shares are as the DFT code divides it among the atoms, and another division would give other shares.", "zero_of_the_shifts": "The blank only adds HfO₂ to HfO₂, which should shift nothing, yet its vacuum step lies 0.21 ± 0.05 V from that of the stack with no layer, for an unknown cause. So the zero of these shifts is unsure by about that much, and those from the blank were mostly more negative than the measured ones. This layer's mean shift is negative from the blank and positive from the stack with no layer, so the calculation doesn't show which way it moves a threshold.", "threshold_shift_of_all_cells_V": {"mean": -0.054, "standard_error": 0.075, "cells": 126, "mean_from_the_stack_with_no_layer": 0.156}, "r2SCAN": {"vacuum_step_hafnia_less_silica_eV": -1.054, "slab_gap_eV": 4.379, "highest_filled_state_shares": {"O": 0.95, "Si": 0.01, "Hf": 0.03, "Al": 0.01, "Mg": 0.0}, "lowest_empty_state_shares": {"O": 0.39, "Si": 0.0, "Hf": 0.61, "Al": 0.0, "Mg": 0.0}, "threshold_shift_V": -0.32, "largest_force_left_eV_per_angstrom": 0.087, "dopants": {"Al": {"effective_coordination_number": 3.64, "oxygen_bond_angstrom": 1.761, "share_of_its_oxygens_on_Si": 0.71, "share_of_its_oxygens_on_Hf": 0.29}, "Mg": {"effective_coordination_number": 3.91, "oxygen_bond_angstrom": 2.013, "share_of_its_oxygens_on_Si": 0.38, "share_of_its_oxygens_on_Hf": 0.62}}, "Si_O_Si_bridges": 44, "oxygens_on_one_Si": 8, "O_O_bonds": 0}, "structure_from_the_learned_potentials": {"cell_angstrom": [10.5, 10.5, 27.0], "elements": "O O O O Si O Si O O O O O Si O O Si Si Si O Si Si O O O Si O Si O O Si O O O Si O O O O O Si Si O O Si O O O O O Si Si O O O O O O Si Si O Si O O O Si Si O O Si O O Si O Hf Hf O O O O O O O O O O O O Hf O O Hf Hf O O O Hf Hf O O Hf O Hf Hf O Hf Hf Hf Hf O O Hf O Hf O O O O O O O O O O Hf O O O O Hf Hf Hf Hf O O O O Hf O Hf O O Hf O O O O Al O Mg O Al O Mg", "tags": "010011110010000101000110111100010010000011101100100010111111000110101101212112222211122112221222111211121121112222121111211121222112122222212111111111111", "positions_angstrom": [[7.958, 3.794, 7.456], [6.273, 8.945, 9.892], [5.118, 6.359, 5.156], [9.864, 5.05, 5.906], [2.945, 9.611, 9.423], [0.851, 2.771, 9.602], [3.272, 4.416, 10.857], [7.008, 9.642, 12.171], [9.252, 0.925, 7.608], [0.346, 1.408, 5.475], [4.417, 3.373, 11.368], [6.62, 9.999, 7.47], [1.799, 3.466, 8.419], [5.679, 4.941, 7.245], [5.818, 0.955, 5.297], [0.489, 7.945, 11.716], [1.825, 1.175, 6.152], [7.386, 9.892, 13.753], [1.164, 7.209, 6.363], [4.845, 2.131, 5.848], [5.746, 4.946, 5.612], [6.323, 3.446, 9.528], [5.633, 1.073, 10.842], [1.703, 10.051, 6.158], [0.909, 1.313, 10.331], [6.336, 0.492, 14.327], [8.795, 5.953, 11.768], [0.495, 9.41, 12.249], [5.318, 7.782, 7.486], [0.31, 5.913, 6.937], [3.46, 8.271, 5.811], [1.891, 4.254, 11.699], [8.858, 8.914, 8.637], [5.643, 9.071, 8.419], [3.248, 8.521, 10.56], [2.117, 8.838, 8.237], [7.311, 4.863, 5.148], [4.976, 3.59, 5.096], [1.847, 2.175, 7.44], [2.095, 8.552, 6.638], [9.458, 7.503, 9.221], [7.865, 0.501, 9.92], [6.956, 3.02, 11.998], [9.296, 1.217, 5.978], [9.924, 6.894, 12.5], [3.073, 4.011, 9.265], [4.357, 10.012, 8.737], [9.771, 6.56, 7.963], [8.593, 6.537, 10.264], [6.4, 3.652, 7.929], [5.002, 7.804, 5.886], [8.697, 2.614, 5.402], [0.261, 7.831, 10.126], [8.28, 0.032, 5.429], [10.356, 0.246, 9.791], [7.361, 5.687, 12.459], [3.821, 5.944, 11.042], [9.026, 0.018, 8.923], [6.664, 10.294, 10.766], [1.818, 7.102, 12.131], [6.719, 10.214, 5.833], [3.318, 1.574, 5.574], [5.481, 2.404, 7.358], [0.454, 1.73, 11.919], [7.581, 4.129, 12.967], [8.514, 4.124, 5.96], [2.303, 0.48, 10.084], [6.064, 8.851, 5.208], [5.811, 2.695, 10.891], [4.167, 7.912, 12.989], [1.253, 4.799, 7.67], [3.425, 7.392, 11.714], [6.352, 2.454, 20.08], [8.988, 9.364, 17.81], [7.816, 2.452, 21.473], [10.265, 9.372, 16.273], [10.5, 5.971, 16.235], [1.099, 5.954, 20.083], [1.099, 9.459, 20.08], [1.102, 2.458, 20.09], [9.074, 9.468, 19.882], [3.863, 7.708, 21.839], [9.983, 0.723, 18.191], [8.861, 0.048, 13.686], [2.177, 2.432, 16.195], [6.669, 4.2, 21.902], [3.826, 9.469, 19.884], [1.023, 0.692, 16.333], [4.921, 2.61, 16.155], [3.861, 4.206, 21.85], [5.239, 7.703, 20.374], [7.821, 5.951, 21.472], [2.562, 7.595, 17.829], [1.424, 7.707, 21.892], [9.077, 2.455, 19.891], [5.233, 0.705, 20.372], [6.015, 0.799, 16.23], [4.861, 9.25, 16.068], [7.36, 2.208, 16.704], [10.483, 0.707, 20.375], [4.958, 0.708, 18.112], [6.474, 7.77, 16.361], [3.643, 9.478, 17.734], [6.674, 7.702, 21.898], [3.897, 5.99, 17.785], [6.446, 4.239, 16.376], [7.821, 9.456, 21.469], [3.59, 2.525, 17.656], [10.144, 2.44, 16.212], [0.794, 4.171, 14.137], [2.571, 5.954, 21.469], [6.348, 9.454, 20.084], [2.57, 2.456, 21.477], [9.109, 4.206, 21.846], [2.453, 0.703, 17.935], [1.417, 0.704, 21.901], [9.295, 4.334, 12.225], [7.219, 8.516, 14.627], [5.082, 7.763, 18.234], [7.618, 5.995, 16.118], [9.108, 0.704, 21.847], [10.292, 7.67, 18.259], [5.015, 4.214, 18.222], [8.961, 5.972, 17.667], [6.666, 0.705, 21.898], [10.304, 4.173, 18.159], [3.859, 0.707, 21.846], [1.42, 4.208, 21.904], [10.486, 7.707, 20.37], [8.957, 2.571, 17.805], [1.064, 7.786, 16.509], [10.485, 4.204, 20.378], [7.319, 9.943, 16.967], [9.076, 5.957, 19.886], [9.113, 7.708, 21.839], [3.828, 5.952, 19.886], [2.57, 9.459, 21.467], [3.826, 2.459, 19.892], [5.233, 4.201, 20.377], [2.532, 4.542, 17.403], [6.35, 5.95, 20.087], [0.9, 4.021, 16.227], [7.773, 4.301, 17.934], [7.273, 3.884, 14.482], [2.31, 9.485, 16.106], [5.136, 6.018, 16.205], [10.476, 0.282, 13.174], [2.093, 7.105, 14.959], [1.201, 6.03, 13.699], [1.051, 0.735, 14.399], [0.556, 3.48, 12.527], [7.816, 7.671, 17.905], [3.489, 8.524, 14.679]]}, "structure_after_r2SCAN": {"cell_angstrom": [10.5, 10.5, 27.0], "elements": "O O O O Si O Si O O O O O Si O O Si Si Si O Si Si O O O Si O Si O O Si O O O Si O O O O O Si Si O O Si O O O O O Si Si O O O O O O Si Si O Si O O O Si Si O O Si O O Si O Hf Hf O O O O O O O O O O O O Hf O O Hf Hf O O O Hf Hf O O Hf O Hf Hf O Hf Hf Hf Hf O O Hf O Hf O O O O O O O O O O Hf O O O O Hf Hf Hf Hf O O O O Hf O Hf O O Hf O O O O Al O Mg O Al O Mg", "tags": "010011110010000101000110111100010010000011101100100010111111000110101101212112222211122112221222111211121121112222121111211121222112122222212111111111111", "positions_angstrom": [[7.958, 3.794, 7.456], [6.271, 8.964, 9.898], [5.118, 6.359, 5.156], [9.864, 5.05, 5.906], [2.94, 9.629, 9.405], [0.812, 2.795, 9.56], [3.378, 4.425, 10.741], [7.373, 9.676, 12.038], [9.252, 0.925, 7.608], [0.346, 1.408, 5.475], [4.506, 3.416, 11.342], [6.62, 9.999, 7.47], [1.799, 3.466, 8.419], [5.679, 4.941, 7.245], [5.818, 0.955, 5.297], [0.657, 7.94, 11.678], [1.825, 1.175, 6.152], [7.774, 9.941, 13.608], [1.164, 7.209, 6.363], [4.845, 2.131, 5.848], [5.746, 4.946, 5.612], [6.36, 3.426, 9.518], [5.687, 1.073, 10.934], [1.703, 10.051, 6.158], [0.918, 1.343, 10.291], [6.703, 0.52, 14.166], [8.917, 6.01, 11.772], [0.737, 9.405, 12.203], [5.318, 7.782, 7.486], [0.31, 5.913, 6.937], [3.46, 8.271, 5.811], [1.98, 4.276, 11.506], [8.858, 8.914, 8.637], [5.643, 9.071, 8.419], [3.198, 8.544, 10.544], [2.117, 8.838, 8.237], [7.311, 4.863, 5.148], [4.976, 3.59, 5.096], [1.847, 2.175, 7.44], [2.095, 8.552, 6.638], [9.505, 7.521, 9.222], [7.806, 0.57, 9.781], [7.08, 3.043, 11.953], [9.296, 1.217, 5.978], [10.047, 6.952, 12.486], [3.148, 3.945, 9.174], [4.357, 10.012, 8.737], [9.771, 6.56, 7.963], [8.655, 6.578, 10.281], [6.4, 3.652, 7.929], [5.002, 7.804, 5.886], [8.697, 2.614, 5.402], [0.337, 7.833, 10.099], [8.28, 0.032, 5.429], [10.318, 0.275, 9.841], [7.514, 5.677, 12.484], [3.902, 5.967, 10.85], [9.029, 0.025, 8.914], [6.729, 10.318, 10.734], [1.956, 7.065, 12.146], [6.719, 10.214, 5.833], [3.318, 1.574, 5.574], [5.481, 2.404, 7.358], [0.604, 1.775, 11.888], [7.824, 4.104, 12.881], [8.514, 4.124, 5.96], [2.298, 0.519, 9.996], [6.064, 8.851, 5.208], [5.887, 2.698, 10.904], [4.452, 7.896, 12.766], [1.253, 4.799, 7.67], [3.537, 7.371, 11.618], [6.962, 2.528, 19.878], [9.544, 9.436, 17.61], [8.427, 2.526, 21.27], [10.806, 9.428, 16.071], [11.028, 6.076, 15.959], [1.709, 6.029, 19.881], [1.709, 9.533, 19.877], [1.712, 2.532, 19.887], [9.685, 9.542, 19.68], [4.473, 7.782, 21.636], [10.58, 0.784, 17.982], [9.217, 0.151, 13.615], [2.715, 2.505, 15.993], [7.279, 4.274, 21.7], [4.436, 9.543, 19.681], [1.565, 0.762, 16.164], [5.452, 2.668, 15.998], [4.471, 4.28, 21.647], [5.849, 7.777, 20.171], [8.432, 6.025, 21.269], [3.139, 7.684, 17.695], [2.034, 7.781, 21.69], [9.687, 2.529, 19.688], [5.843, 0.779, 20.17], [6.558, 0.866, 16.081], [5.387, 9.276, 15.893], [7.886, 2.247, 16.623], [11.093, 0.782, 20.172], [5.533, 0.754, 17.932], [7.007, 7.817, 16.203], [4.213, 9.556, 17.558], [7.284, 7.776, 21.696], [4.441, 6.07, 17.594], [6.972, 4.3, 16.274], [8.432, 9.53, 21.266], [4.128, 2.613, 17.47], [10.681, 2.499, 16.028], [1.092, 4.23, 14.014], [3.181, 6.029, 21.266], [6.959, 9.528, 19.881], [3.18, 2.53, 21.275], [9.719, 4.28, 21.644], [3.026, 0.791, 17.744], [2.027, 0.778, 21.699], [9.466, 4.37, 12.14], [7.681, 8.541, 14.44], [5.674, 7.825, 18.037], [8.157, 6.035, 15.945], [9.718, 0.778, 21.645], [10.87, 7.733, 18.059], [5.595, 4.3, 18.026], [9.528, 6.043, 17.458], [7.276, 0.779, 21.696], [10.892, 4.26, 17.936], [4.469, 0.782, 21.643], [2.031, 4.282, 21.701], [11.096, 7.781, 20.168], [9.524, 2.635, 17.625], [1.646, 7.887, 16.374], [11.095, 4.278, 20.176], [7.873, 9.99, 16.763], [9.686, 6.031, 19.684], [9.723, 7.782, 21.637], [4.439, 6.026, 19.684], [3.18, 9.533, 21.265], [4.436, 2.534, 19.689], [5.844, 4.275, 20.175], [3.099, 4.601, 17.233], [6.96, 6.024, 19.884], [1.443, 4.066, 16.059], [8.368, 4.371, 17.77], [7.714, 3.811, 14.409], [2.852, 9.554, 15.944], [5.669, 6.084, 16.016], [10.833, 0.324, 13.112], [2.637, 7.116, 14.855], [1.286, 6.172, 13.862], [1.516, 0.763, 14.236], [0.738, 3.547, 12.44], [8.4, 7.733, 17.705], [4.019, 8.537, 14.504]]}, "run_times": ["melt and quench of 2 cells with the learned potential PET-MAD, 64 runs (153 atoms): 1,910 to 5,342 s each on 4 vCPUs (AMD EPYC, Intel Xeon).", "r²SCAN relaxation, 128 runs (153 atoms): 105 to 599 s each on 16 vCPUs (AMD EPYC, Intel Xeon).", "HSE06 single point, 3 runs (153 atoms): 315 to 392 s each on 16 vCPUs (AMD EPYC)."]}